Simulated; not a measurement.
{"formula": "Ac2MnSnO6", "space_group": "C2/m", "property": "Mössbauer parameters", "of": {"nucleus": "119Sn"}, "method": {"name": "r²SCAN", "program": "dft", "known_error": "In our tests its isomer shifts missed 27 measured ones by 0.12 mm/s on average, and its splittings were typically a quarter off, and too large for tin(II)."}, "notes": ["The parameters are for atoms at rest. Velocities are for the γ ray of 23.87 keV. They are calculated without the U, on the structure and in the magnetic order that r²SCAN+U gave. The splitting has the sign of eQVzz, for the excited level's tabulated quadrupole moment Q of −132 mb (Stone, IAEA, INDC(NDS)-0833, 2021).", "The hyperfine field rests on the calculated magnetic order, leaves out its orbital and dipolar parts, and isn't given as a value. At Sb in Pd₂MnSb it was 15% too large (Phys. Rev. C 13, OSTI 7362589).", "The isomer shift is against CaSnO₃ or SnO₂, from the density at the nucleus by a straight line that is fitted to the measured shifts of 27 sites. How well it ranks similar crystals hasn't been tested.", "Spin–orbit coupling is left out, which can move the gradients at and beside Sn. In our tests it moved some heavy elements' by next to nothing, and Bi's in Bi₂Se₃ by over half.", "The gradients are those of the magnetic state, whose order, uneven filling of the orbitals or slight distortion can give a site a gradient or an asymmetry that the structure's symmetry forbids.", "The remaining notes are on the crystal's structure and ground state.", "In our tests on oxides of divalent Mn or Ni, the gap in r²SCAN with a U was mostly too narrow, by up to 1.8 eV.", "r²SCAN+U can choose the wrong magnetic order, or give one to a crystal that really has none."], "structure": {"cell": {"a": 10.119, "b": 5.797, "c": 5.882, "beta": 125.28}, "sites": [["Mn", "2a", 0, 0, 0], ["Ac", "4i", 0.2497, 0, 0.7391], ["Sn", "2d", 0, 0.5, 0.5], ["O", "4i", 0.2579, 0, 0.169], ["O", "8j", 0.0508, 0.2534, 0.3083]], "relaxed_in": "r²SCAN+U (U = 1.7 eV on Mn)", "starting_structure": "a calculated one from the Alexandria database"}, "values": {"sites": {"Sn": {"isomer_shift_mm_per_s": 0.23, "quadrupole_splitting_mm_per_s": 0.12, "Vzz_1e21_V_per_m2": -1.44, "asymmetry": 0.45, "Vzz_axis": "at 48° to its shortest bond (to O)", "contact_hyperfine_field_T": null}}}, "ground_state": {"method": "r²SCAN+U", "program": "dft", "energy_above_hull_meV_per_atom": 0, "magnetic_order": "antiferromagnetic"}, "notes_on_the_results": {"notes": ["At Sn the calculation gives a contact hyperfine field of size 17.0 T.", "By Löwdin's projections, Sn's valence shell holds 0.77 s and 1.51 p electrons, of which the p orbital along the axis of Vzz holds 0.50 electrons, and the two across it 0.51 each on average. These counts move charge from anions to cations, so they compare only between sites with like neighbours, and to about 0.03 electron. In our tests an imbalance of under 0.2 electron followed the gradient poorly. In a few test crystals an s electron was worth about +3.6 mm/s of shift, and a p electron −0.4."]}, "run_times": {"this_property": ["r²SCAN single point, 3 runs (20 atoms, spin-polarised): from 14 s (36 k-points) to 26 s (150 k-points) on 16 vCPUs (AMD EPYC), summing to 65 s.", "r²SCAN single point with electric field gradients (20 atoms, 150 k-points, spin-polarised): 38 s on 16 vCPUs (Intel Xeon).", "Together these used 27 vCPU-minutes."]}}